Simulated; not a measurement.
{"formula": "RbCO2N4", "space_group": "C2/c", "property": "relaxed structure and formation energy", "method": {"name": "r²SCAN", "program": "dft", "known_error": "On compounds other than oxides and halides in our tests, it missed measured formation enthalpies by 0.06 eV per atom and volumes by 1.6% on average. Its competing phases and elements may have used one too. Put on one zero, their energies agreed within 0.13 meV per atom in nine of ten, but about one magnetic run in fifty ended in another state."}, "notes": ["A learned potential took the relaxation's first steps, and DFT finished it. No distortion of lower symmetry was looked for, except any that an order of spins or orbitals brings, so the crystal may be unstable against one.", "The hull is built from a list of measured and predicted phases of these elements, in the same method. Most of those were relaxed by a learned potential and then loosely by DFT, which in a few left the potential's cell as it was.", "A label such as Rb1 counts that element's sites, in the structure's order.", "The formation energy is relative to bcc Rb, graphite, O₂ molecules and N₂ molecules.", "Our list of phases has no other structure of this formula, so none was compared.", "The gap in r²SCAN is typically 20 to 30% too narrow, by our tests."], "structure": {"cell": {"a": 9.128, "b": 11.574, "c": 9.222, "beta": 110.91}, "sites": [["Rb", "4e", 0, 0.043, 0.25], ["Rb", "4e", 0, 0.4545, 0.25], ["C", "8f", 0.0996, 0.233, 0.9559], ["O", "8f", 0.1415, 0.3823, 0.584], ["O", "8f", 0.1974, 0.2565, 0.3076], ["N", "8f", 0.0542, 0.1995, 0.5959], ["N", "8f", 0.1513, 0.3395, 0.9378], ["N", "8f", 0.1652, 0.2786, 0.624], ["N", "8f", 0.1976, 0.1437, 0.0178]], "relaxed_in": "r²SCAN", "before_relaxation": {"source": "a measured one from the Crystallography Open Database", "space_group": "C2/c", "cell": {"a": 9.106, "b": 11.496, "c": 9.11, "beta": 110.86}, "sites": [["Rb", "4e", 0, 0.0432, 0.25], ["Rb", "4e", 0, 0.4533, 0.25], ["C", "8f", 0.0998, 0.2334, 0.9548], ["O", "8f", 0.1431, 0.3821, 0.5865], ["O", "8f", 0.1946, 0.2565, 0.3076], ["N", "8f", 0.055, 0.1972, 0.5986], ["N", "8f", 0.1512, 0.342, 0.9432], ["N", "8f", 0.1669, 0.2782, 0.6248], ["N", "8f", 0.1967, 0.1417, 0.0113]]}}, "values": {"formation_energy_eV_per_atom": -0.173, "energy_above_hull_meV_per_atom": 682, "cohesive_energy_eV_per_atom": 4.32, "band_gap_eV": 1.61, "gap_is_direct": true, "least_direct_gap_eV": 1.61, "density_g_per_cm3": 2.71, "volume_Å3_per_atom": 14.22, "magnetic_order": "none", "dimensions_of_bonding": 3, "is_polar": false, "nearest_neighbours_Å": {"O–N": 1.25, "N–N": 1.31, "C–N": 1.35, "Rb–O": 2.85}, "neighbours": {"Rb1": "4 O (2 at 2.99 and 2 at 3.20 Å) and 10 N at 3.26 to 3.55 Å [4 more N at 4.17 to 4.23 Å]", "Rb2": "6 O (2 at 2.85 and 4 at 3.00 Å) and 2 N at 2.98 Å [2 more N at 3.57 Å]", "C": "3 N (2 at 1.35 and 1 at 1.37 Å)", "O1": "1 N at 1.25 Å and 3 Rb (2 at 3.00 and 1 at 3.20 Å)", "O2": "1 N at 1.25 Å and 2 Rb at 2.85 and 2.99 Å", "N1 and N4": "1 N at 1.31 to 1.32 Å, 1 C at 1.35 to 1.37 Å (N–N–C 119°) and 2 Rb at 3.26 to 3.55 Å", "N2": "1 N at 1.31 Å, 1 C at 1.35 Å (N–N–C 118°) and 1 Rb at 2.98 Å", "N3": "2 O at 1.25 Å and 1 N at 1.32 Å"}, "shortest_distances_of_other_pairs_Å": {"Rb–C": 3.66}, "lowest_mixture_of_other_formulas": [{"formula": "N2", "space_group": "Pa-3", "share_of_atoms": 0.5, "formation_energy_eV_per_atom": -0.016, "structure_is_from": "the Materials Project"}, {"formula": "Rb2C2O5", "space_group": "P2_1", "share_of_atoms": 0.281, "formation_energy_eV_per_atom": -1.755, "structure_is_from": "our own calculations"}, {"formula": "Rb2CO3", "space_group": "P2_1/c", "share_of_atoms": 0.188, "formation_energy_eV_per_atom": -1.885, "structure_is_from": "the Materials Project"}, {"formula": "C", "share_of_atoms": 0.031}], "energy_above_that_mixture_meV_per_atom": 682}, "measured": ["Measured at 153 K: a = 9.106 Å, b = 11.496 Å, c = 9.110 Å and β = 110.86° (Zhang et al., CrystEngComm, 2019; COD 7231975). The relaxed volume is 2.1% larger. In the measured cell, the relaxed fractional coordinates put every atom within 0.07 Å of its measured place.", "Measured: volume 13.92 Å³/atom (153 K, diffraction)."], "notes_on_the_results": {"notes": ["Its formula gives only the ratio of its atoms. Judged by their distances, some form C2N8O4 groups.", "The relaxed crystal is itself among the listed phases, and the Materials Project or the COD lists a sample in its space group.", "No moments survive from a start with parallel spins.", "The band gap is direct, at Γ. The valence bands are as high at the zone-boundary point k = (0, 1, 0), to within 0.01 eV. Here k is in the reciprocal axes of the conventional cell."]}, "run_times": {"relaxation_and_ground_state": ["The learned potential PET-MAD, first guess at the structure, which DFT may not use (32 atoms): 20 s on 4 vCPUs (AMD EPYC).", "r²SCAN single point, 2 runs (32 atoms): 11 s (3×3×3 k-mesh, spin-polarised) and 11 s (100 k-points) on 16 vCPUs (AMD EPYC).", "r²SCAN relaxation (32 atoms, 3×3×3 k-mesh, 9 steps): 17 s on 16 vCPUs (AMD EPYC).", "r²SCAN single point with band energies, 2 runs (32 atoms, 3×3×3 k-mesh): 9 s (bands at 21 k-points) and 15 s (bands at 56 k-points) on 16 vCPUs (AMD EPYC).", "Together these used 18 vCPU-minutes."]}}